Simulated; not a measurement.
{"formula": "BaGaB4O8(OH)·H2O", "space_group": "P-1", "property": "Bader charges", "method": {"name": "r²SCAN, with Bader's analysis of the density", "program": "our DFT code", "known_error": "In our tests on over 100 crystals, our DFT code's and VASP's mean charges of an element differed by 0.01 e in the median, and by about 0.3 e at most, in perchlorates, where our DFT code's match a calculation with all the electrons."}, "notes": ["Sites are numbered by element in the order of the structure's list, and are given only where an element's atoms differ by 0.05 e or more.", "A Bader charge is not an oxidation state: in a salt it's usually smaller, and in an alloy it also counts how the atoms share the space.", "Our own script averages the atoms' charges, and gives any maximum of the density on a bond between two like atoms of a non-metal or metalloid to those atoms.", "The remaining notes are on the crystal's structure and ground state.", "The gap in r²SCAN is typically 20 to 30% too narrow, by our tests."], "values": {"mean_charges_e": {"Ba": 1.71, "Ga": 2.03, "H": 0.63, "B": 2.42, "O": -1.53}, "charges_of_unlike_sites_e": {"O1": -1.63, "O2": -1.26, "O3": -1.53, "O4": -1.65, "O5": -1.62, "O6": -1.48, "O7": -1.47, "O8": -1.51, "O9": -1.53, "O10": -1.64}, "mean_basin_volumes_Å3": {"Ba": 24.0, "Ga": 7.9, "H": 2.1, "B": 1.5, "O": 15.9}}, "structure": {"cell": {"a": 7.093, "b": 7.145, "c": 9.865, "alpha": 106.93, "beta": 91.07, "gamma": 119.22}, "sites": [["Ba", "2i", 0.0791, 0.2935, 0.2065], ["Ga", "2i", 0.3918, 0.9098, 0.1185], ["H", "2i", 0.142, 0.33, 0.5281], ["H", "2i", 0.1519, 0.1062, 0.4703], ["H", "2i", 0.3786, 0.8253, 0.4042], ["B", "2i", 0.0633, 0.2513, 0.8556], ["B", "2i", 0.2996, 0.6002, 0.7942], ["B", "2i", 0.3745, 0.7619, 0.5902], ["B", "2i", 0.4423, 0.3664, 0.8455], ["O", "2i", 0.0895, 0.4311, 0.8207], ["O", "2i", 0.086, 0.1854, 0.4459], ["O", "2i", 0.1179, 0.8904, 0.1025], ["O", "2i", 0.2334, 0.2042, 0.856], ["O", "2i", 0.2477, 0.5944, 0.6471], ["O", "2i", 0.3166, 0.6969, 0.4422], ["O", "2i", 0.3664, 0.8247, 0.8987], ["O", "2i", 0.3789, 0.6434, 0.1197], ["O", "2i", 0.461, 0.028, 0.3281], ["O", "2i", 0.4703, 0.5429, 0.8036]], "relaxed_in": "r²SCAN", "starting_structure": "a measured one from the Crystallography Open Database"}, "ground_state": {"method": "r²SCAN", "program": "our DFT code", "energy_above_hull_meV_per_atom": 1, "magnetic_order": "none"}, "run_times": {"this_property": ["Our DFT code, r²SCAN single point with Bader charges (38 atoms, 108 k-points): 27 s on 16 vCPUs (AMD EPYC)."]}}